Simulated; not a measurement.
{"formula": "NaGeAsSe3", "space_group": "P2_1/m", "property": "spin–orbit splittings at the band edges", "method": {"name": "r²SCAN with spin–orbit coupling", "program": "dft", "known_error": "In our tests on 11 semiconductors with no atom heavier than tellurium, r²SCAN's split-off energies were typically 5% under the measured ones (in Carrier and Wei, arXiv:cond-mat/0403409), while its gaps are usually too narrow, and its spin splittings have had only one test against measurement (Sakano et al., arXiv:1205.3005)."}, "notes": ["The bands, and so the gap, were made self-consistent with spin–orbit coupling, with no atom moved.", "The crystal has an inversion, which with time reversal keeps every level twofold, so no band's spins are split.", "Coordinates of k are in the reciprocal axes of the conventional cell."], "caution": "The crystal's structure or ground state is in some doubt; see the notes after the results.", "values": {"r²SCAN_gap_without_the_coupling_eV": 0.94, "r²SCAN_gap_with_the_coupling_eV": 0.93, "valence_top_at": "near k = (0, 0.17, 0.5)", "conduction_bottom_at": "near k = (0.18, 0, 0.19)", "valence_spin_splitting_meV": 0, "valence_spin_splitting_coefficient_α_eV_Å": 0, "conduction_spin_splitting_meV": 0, "conduction_spin_splitting_coefficient_α_eV_Å": 0}, "structure": {"cell": {"a": 6.975, "b": 3.847, "c": 10.969, "beta": 100.49}, "sites": [["Na", "2e", 0.0417, 0.25, 0.1689], ["Ge", "2e", 0.3852, 0.25, 0.5576], ["As", "2e", 0.5432, 0.25, 0.1512], ["Se", "2e", 0.2609, 0.25, 0.949], ["Se", "2e", 0.6482, 0.25, 0.7465], ["Se", "2e", 0.808, 0.25, 0.3679]], "relaxed_in": "r²SCAN+rVV10", "starting_structure": "a calculated one from the Alexandria database"}, "ground_state": {"method": "r²SCAN+rVV10", "program": "dft", "energy_above_hull_meV_per_atom": 96, "magnetic_order": "none"}, "notes_on_the_results": {"notes": ["Without the coupling, neither edge is a threefold level that lies clear of the other bands, so no split-off energy is given.", "The remaining notes are on the crystal's structure and ground state.", "At its size, the gap in r²SCAN+rVV10 is typically 20 to 40% too narrow, by our tests, and can be under half the real one."]}, "run_times": {"this_property": ["r²SCAN single point, 2 runs (12 atoms): 10 s (36 k-points) and 21 s (144 k-points) on 4 vCPUs (Intel Xeon).", "r²SCAN single point with band energies (12 atoms, 36 k-points, bands at 94 k-points): 9 s on 16 vCPUs (Intel Xeon).", "r²SCAN single point with band energies, 3 runs (12 atoms, 36 k-points): from 13 s (bands at 15 k-points) to 18 s (bands at 43 k-points) on 4 vCPUs (Intel Xeon), summing to 46 s.", "r²SCAN+SOC single point with band energies (12 atoms, 36 k-points, with a search for the band edges over many further k-points): 19 s on 16 vCPUs (Intel Xeon).", "Together these used 13 vCPU-minutes."]}}